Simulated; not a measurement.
{"formula": "KCuRhF6", "space_group": "Imma", "property": "orbital make-up of the electronic states", "method": {"name": "r²SCAN+U (U = 3 eV on Cu), with Löwdin's projections of the states", "program": "our DFT code", "known_error": "In our tests on eleven compounds of Cr to Ni, VASP's U, which acts on other orbitals than our DFT code's, gave the d states 1 to 9 points more of the valence edge, in one made the lowest empty state another band's, and moved the d states' centre up by up to 0.4 eV and the anion's p down by up to 0.6 in the five where those were compared, while another choice of orbitals often changes a share by 10 to 60% of itself."}, "notes": ["Our DFT code projects the states on free atoms' orbitals, made orthogonal by Löwdin's method, and our own script averages over energy, so counts and shares are approximate.", "A shell's centre is the mean energy of the middle 80% of its filled states, over all its element's atoms, and its marks are the means around their 10% and 90% points. Its count includes its share of the bonds, so a formally empty shell has one too.", "What a shell has below the lowest energy that is counted, as in the 2s bands of N, O and F, is left out, so its count can be short.", "Energies are from the valence-band top, and states are counted down to −12 eV, or −17 for K 3p. A shell may have gaps between its marks, so its centre is a mean and needn't be a level. Weight in a distant band can pull a mark far out, and the centre too.", "The U lowers the filled states of the shell that it acts on and raises the empty ones, so these figures depend on its size.", "The shares of the highest filled and the lowest empty state are means over any states that are degenerate with them. Those within 0.3 eV can differ, since a flatter band nearby can outweigh that state.", "The rest of the states lies in shells that aren't named, such as most elements' outer s, or in no orbital, as between the atoms. Most metals' empty p shells aren't projected on, so their neighbours' counts and shares take in part of that weight.", "The remaining notes are on the crystal's structure and ground state.", "In our tests on five chlorides and bromides, the gap in r²SCAN with a U was up to 1.5 eV too narrow. We have tested no fluoride, whose gap may be several eV too narrow.", "r²SCAN+U can choose the wrong magnetic order, or give one to a crystal that really has none.", "Where Cu is beyond divalent, the gap and the moments can be false: r²SCAN with a U gave both to LaCuO₃, whose films are paramagnetic metals (Wang et al., arXiv:2504.07369, 2025)."], "caution": "The crystal's structure or ground state is in some doubt; see the notes after the results.", "values": {"filled_shells": {"K 3p": {"electrons_per_atom": 6.0, "centre_eV": -12.64, "lower_mark_eV": -12.7, "upper_mark_eV": -12.6}, "Cu 3d": {"electrons_per_atom": 9.1, "centre_eV": -3.96, "lower_mark_eV": -6.5, "upper_mark_eV": -2.0}, "Rh 4d": {"electrons_per_atom": 7.1, "centre_eV": -1.95, "lower_mark_eV": -6.4, "upper_mark_eV": -0.1}, "F 2p": {"electrons_per_atom": 5.6, "centre_eV": -4.46, "lower_mark_eV": -6.5, "upper_mark_eV": -2.4}}, "shares_within_0.3_eV_of_the_valence_band_top_percent": {"Rh 4d": 71, "F 2p": 25, "Cu 3d": 2, "the rest": 2}, "shares_within_0.3_eV_of_the_conduction_band_bottom_percent": {"Cu 3d": 57, "Rh 4d": 21, "F 2p": 16, "the rest": 5}, "shares_of_the_highest_filled_state_percent": {"Rh 4d": 63, "F 2p": 28, "Cu 3d": 7, "the rest": 2}, "shares_of_the_lowest_empty_state_percent": {"Cu 3d": 45, "Rh 4d": 34, "F 2p": 16, "the rest": 6}}, "structure": {"cell": {"a": 6.983, "b": 7.27, "c": 10.776}, "sites": [["K", "4e", 0, 0.25, 0.5682], ["Cu", "4c", 0.25, 0.25, 0.25], ["Rh", "4a", 0, 0, 0], ["F", "4e", 0, 0.25, 0.3097], ["F", "4e", 0, 0.25, 0.9257], ["F", "16j", 0.213, 0.0473, 0.1164]], "relaxed_in": "r²SCAN+U (U = 3 eV on Cu)", "starting_structure": "a calculated one from the Alexandria database"}, "ground_state": {"method": "r²SCAN+U", "program": "our DFT code", "energy_above_hull_meV_per_atom": 16, "magnetic_order": "antiferromagnetic"}, "notes_on_the_results": {"notes": ["The highest energy at which K 3p holds most of the states is −12.56 eV, and the next band begins 4.55 eV above that.", "The remaining notes are on the crystal's structure and ground state.", "The electrons with a U may settle in several states, and this is the lowest that a search found in this cell."]}, "run_times": {"this_property": ["Our DFT code, r²SCAN+U single point with density of states (18 atoms, 5×5×5 k-mesh, 11×11×11 k-mesh for the density of states, spin-polarised): 2.7 min on 16 vCPUs (Intel Xeon)."]}}